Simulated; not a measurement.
{"formula": "YOCl", "space_group": "P4/nmm", "property": "refractive index and optical absorption", "method": {"name": "r²SCAN by independent particles, moved to HSE06's gap, without excitons, local fields, phonons or spin–orbit coupling", "program": "dft", "known_error": "In our tests on 54 crystals with direct gaps over 1.2 eV, it missed the refractive index measured below the gap by 3% on average, while Abbe numbers were about a quarter too high, and absorption near the edge was often only half the measured."}, "notes": ["The onsets share the error of HSE06's gap. In our tests on 19 crystals other than halides to which it gave over 6 eV, HSE06 missed the measured gap, mostly an edge of absorption, by 0.65 eV on average, and was usually too narrow.", "The remaining notes are on the crystal's structure and ground state.", "A real form can lie above another if it is made at high pressure or temperature. DFT can also misrank two forms, as r²SCAN puts rutile above anatase, and hcp Co above bcc.", "The gap in r²SCAN is typically 20 to 30% too narrow, by our tests."], "values": {"refractive_index_at_long_wavelengths": 1.97, "electronic_permittivity": 3.86, "refractive_index_at_589_nm": 2.0, "refractive_index_at_589_nm_by_polarisation": {"across c": 2.01, "along c": 1.97}, "birefringence_at_long_wavelengths": 0.043, "birefringence_at_589_nm": 0.046, "abbe_number": 45, "onset_of_direct_absorption_at_1_per_μm_eV": 6.93, "onset_above_band_gap_eV": 0.43, "onset_of_direct_absorption_at_10_per_μm_eV": 7.19, "direct_absorption_at_589_nm_per_μm": 0, "efficiency_of_an_ideal_solar_cell_0.5_μm_thick_by_direct_absorption_percent": 0.0}, "structure": {"origin_choice": 2, "cell": {"a": 3.888, "c": 6.717}, "sites": [["Y", "2c", 0.25, 0.25, 0.166], ["O", "2a", 0.75, 0.25, 0], ["Cl", "2c", 0.25, 0.25, 0.6305]], "relaxed_in": "r²SCAN", "starting_structure": "a measured one from the Crystallography Open Database"}, "ground_state": {"method": "r²SCAN", "program": "dft", "energy_above_hull_meV_per_atom": 17, "magnetic_order": "none"}, "notes_on_the_results": {"notes": ["Every transition is moved up by 0.89 eV, which makes the least direct gap 6.49 eV, as in HSE06. That is also its band gap.", "The transition across r²SCAN's least direct gap, at Γ, is forbidden or nearly so: its Kane energy 2|p|²/m is under 0.01 eV. The first transition at that point whose mean Kane energy is 1 eV or more lies 0.96 eV higher.", "Direct absorption that is under 1 per μm, but can still matter in a thick piece, begins at the least direct gap of 6.49 eV.", "Some polarisation reaches 1 per μm at 6.89 eV, and at 7.00 eV all of them do, a spread of 0.11 eV. By axis, it is first reached at 6.89 eV across c and 7.00 eV along c.", "Up to 13 eV, the mean ε₂, smoothed, has a peak of 8.3 at 9.1 eV.", "The remaining notes are on the crystal's structure and ground state.", "The crystal lies 17 meV per atom above another structure of this formula, one from the Materials Project in space group R-3m."]}, "run_times": {"this_property": ["HSE06 single point with band energies (6 atoms, 75 k-points, bands at 7 k-points): 10 s on 16 vCPUs (AMD EPYC).", "r²SCAN single point with independent-particle optics, 2 runs (6 atoms, 150 k-points): 6 s (1 k-point for the optics, 25 empty bands) and 56 s (33 empty bands) on 4 vCPUs (AMD EPYC).", "Together these used 6.8 vCPU-minutes."]}}